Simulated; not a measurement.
{"formula": "Cr5S8", "space_group": "C2/m", "property": "electric field gradients and quadrupole couplings", "method": {"name": "r²SCAN", "program": "dft", "known_error": "In our tests on 74 crystals, none a known magnet or with a U, 83 quadrupole couplings lay typically 10% from the measured ones, but small ones can be far off, and in four salts with nearly degenerate d orbitals Fe's Mössbauer splittings were mostly 1.6 to 3 times too large."}, "notes": ["The gradients are for atoms at rest. Vzz is the tensor's principal value of largest size. A coupling is the size of eQVzz/h, for the isotope's tabulated quadrupole moment Q (Stone, IAEA, INDC(NDS)-0833, 2021). A site's number counts its element's sites in the structure's order.", "The gradients are those of the magnetic state, whose order, uneven filling of the orbitals or slight distortion can give a site a gradient or an asymmetry that the structure's symmetry forbids. Where it makes a site's atoms differ, the largest is given. An NQR line leaves out the hyperfine field of that order, which would split it.", "The remaining notes are on the crystal's structure and ground state.", "Without a U, r²SCAN can turn an insulating sulfide or selenide with moments into a metal, as r²SCAN did GaV₄S₈ in our tests, though most such metals had no gap in HSE06 either.", "r²SCAN can give a metal moments that are too large, or that the real one lacks, and can choose the wrong order.", "r²SCAN's large moments on Cr made several metals' volumes over 5% too large in our tests."], "caution": "Some of these results are doubtful; see the notes after them.", "structure": {"cell": {"a": 10.974, "b": 6.869, "c": 8.033, "beta": 131.8}, "sites": [["Cr", "2a", 0, 0, 0], ["Cr", "4h", 0, 0.2724, 0.5], ["Cr", "4i", 0.2663, 0, 0.006], ["S", "4i", 0.0207, 0, 0.3224], ["S", "4i", 0.458, 0, 0.6721], ["S", "8j", 0.213, 0.239, 0.1702]], "relaxed_in": "r²SCAN", "starting_structure": "a calculated one from the Materials Project"}, "values": {"sites": {"Cr1": {"Vzz_1e21_V_per_m2": -1.23, "asymmetry": 0.69, "isotope": "53Cr", "quadrupole_coupling_size_MHz": 4.47, "highest_NQR_line_MHz": 2.41}, "Cr2": {"Vzz_1e21_V_per_m2": -1.69, "asymmetry": 0.25, "isotope": "53Cr", "quadrupole_coupling_size_MHz": 6.13, "highest_NQR_line_MHz": 3.1}, "Cr3": {"Vzz_1e21_V_per_m2": -1.73, "asymmetry": 0.14, "isotope": "53Cr", "quadrupole_coupling_size_MHz": 6.27, "highest_NQR_line_MHz": 3.15}, "S1": {"Vzz_1e21_V_per_m2": 4.25, "asymmetry": 0.8, "Vzz_axis": "along c (towards a neighbouring Cr)", "isotope": "33S", "quadrupole_coupling_size_MHz": 7.13, "highest_NQR_line_MHz": 3.92}, "S2": {"Vzz_1e21_V_per_m2": 4.69, "asymmetry": 0.95, "Vzz_axis": "along b", "isotope": "33S", "quadrupole_coupling_size_MHz": 7.87, "highest_NQR_line_MHz": 4.48}, "S3": {"Vzz_1e21_V_per_m2": 3.25, "asymmetry": 0.44, "Vzz_axis": "towards a neighbouring Cr", "isotope": "33S", "quadrupole_coupling_size_MHz": 5.45, "highest_NQR_line_MHz": 2.81}}}, "ground_state": {"method": "r²SCAN", "program": "dft", "energy_above_hull_meV_per_atom": 29, "magnetic_order": "ferrimagnetic", "kind_of_order_is_decided_in_this_method": false}, "notes_on_the_results": {"notes": ["By Löwdin's projections, S1's p orbital along the axis of Vzz holds 1.50 electrons, and the two across it 1.58 each on average; S2's p orbital along the axis of Vzz holds 1.44 electrons, and the two across it 1.55 each on average; S3's p orbital along the axis of Vzz holds 1.51 electrons, and the two across it 1.57 each on average. These counts move charge from anions to cations, so they compare only between sites with like neighbours, and to about 0.03 electron. So small an imbalance says little about the gradient.", "At Cr1, Cr2 and Cr3, a coarser mesh of k-points may change the gradient by up to a quarter, or by 0.04 × 10²¹ V/m² where it is small.", "Where the asymmetry is near 1, Vzz's sign and axis say little.", "The remaining notes are on the crystal's structure and ground state.", "Learned potentials relaxed some other structures of this formula and put them higher, and DFT didn't calculate them, so one may still be lower.", "The magnetic order is undecided, since the lowest states are too close to rank with confidence.", "Against the structure on which the magnetic orders were first compared, the lowest one's relaxation strains the crystal by up to 1.8% and shifts atoms by up to 0.06 Å."]}, "run_times": {"this_property": ["r²SCAN single point with electric field gradients, 2 runs (13 atoms, spin-polarised): 21 s (392 k-points) and 37 s (864 k-points) on 16 vCPUs (AMD EPYC).", "r²SCAN single point (13 atoms, 384 k-points, spin-polarised): 29 s on 16 vCPUs (AMD EPYC).", "Together these used 23 vCPU-minutes."]}}